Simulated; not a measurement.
{"formula": "Y6C2I7", "space_group": "C2/m", "property": "magnetic ground state among collinear orders", "method": {"name": "r²SCAN+rVV10", "program": "dft", "known_error": "On oxides and halides that come out as metals without a U in our tests, it told rightly whether a magnet has a net moment or is an antiferromagnet in 25 of 44, and gave moments to 32 of 38 that have no magnetic order. Its competing phases and elements may have used one too. Put on one zero, their energies agreed within 0.13 meV per atom in nine of ten, but about one magnetic run in fifty ended in another state."}, "notes": ["The moments are spins alone, and a site's is that within a sphere whose radius is about 0.4 of its atom's shortest bond.", "A label such as Y2 counts that element's sites, in the structure's order.", "The values with spin–orbit coupling rest on a further run, with no atom moved and the spins started along c. All the others leave it out.", "Without a U, r²SCAN+rVV10 can turn an insulating oxide or halide with moments into a metal.", "r²SCAN+rVV10 can give a metal moments that are too large, or that the real one lacks, and can choose the wrong order."], "caution": "Some of these results are doubtful; see the notes after them.", "structure": {"cell": {"a": 21.613, "b": 3.918, "c": 12.439, "beta": 123.46}, "sites": [["Y", "4i", 0.1899, 0, 0.8698], ["Y", "4i", 0.2669, 0, 0.3231], ["Y", "4i", 0.3629, 0, 0.9423], ["C", "4i", 0.2203, 0, 0.1001], ["I", "2a", 0, 0, 0], ["I", "4i", 0.1063, 0, 0.5587], ["I", "4i", 0.3396, 0, 0.667], ["I", "4i", 0.4454, 0, 0.2289]], "relaxed_in": "r²SCAN+rVV10", "starting_structure": "a calculated one from the Materials Project"}, "values": {"magnetic_order": "ferromagnetic", "kind_of_order_is_decided_in_this_method": false, "net_moment_μB_per_formula_unit": 0.68, "magnetisation_T": 0.018, "site_moments_μB": {"Y2": 0.06}, "spin_polarisation_at_fermi_level_percent": -4, "with_spin_orbit": {"net_spin_moment_μB_per_formula_unit": 0.18}, "without_it_on_the_same_k_points": {"net_spin_moment_μB_per_formula_unit": 0.18}, "list_of_orders": [{"order": "parallel spins", "energy_meV_per_magnetic_atom": 0}, {"order": "no moments", "energy_meV_per_magnetic_atom": 4.9}]}, "ground_state": {"method": "r²SCAN+rVV10", "program": "dft", "energy_above_hull_meV_per_atom": 0}, "notes_on_the_results": {"notes": ["By their coarse meshes of k-points, the list's energies can be several meV off.", "The polarisation is averaged over about 0.1 eV, and is negative since it favours the minority spin.", "The magnetic order is undecided, since the lowest states are too close to rank with confidence. One of them has no moments, and the values are for another.", "No state is clearly lower than this one, of those found from eight collinear starts. The list's distances and energies, per magnetic atom, are from rougher runs with fewer k-points, on the structure relaxed from parallel spins. With the full k-points, and relaxed only where that promised a gain, the best other state lies 3.3 meV per magnetic atom higher. Most of the moment lies outside the spheres of the atoms that count as magnetic, so these energies aren't couplings between those atoms' spins. One rougher run, whose opposed spins are slight within the atomic spheres, ended 1.4 meV per magnetic atom above parallel spins, and isn't counted among the other states. The atoms that count as magnetic here are 1/3 of the Y.", "It isn't a half-metal: the majority spin has a gap of 0.15 eV, but the Fermi level lies 0.06 eV below it.", "Its states at the Fermi level have no value with spin–orbit coupling, since the ground state and the further runs with it and without it don't all have the same net moment, which may or may not be the coupling's doing."]}}